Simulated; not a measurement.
{"material": "ZnO with Li on 25% of the cation sites and Sc on 25% of the cation sites, stress-free", "series": ["ZnO with 12 Li on cation sites and 12 X on cation sites, in a cell of 48 formula units, stress-free: the element X changes", "ZnO with n Li on cation sites and n Sc on cation sites, in a cell of 48 formula units, stress-free: the number n changes"], "method": "Plane-wave PAW DFT in our DFT code, with static nuclei, in a neutral periodic cell of 48 formula units, Zn24Li12Sc12O48. Structures were searched with the learned potential PET-MAD, which also proposed the steps, and relaxed on r²SCAN+rVV10's forces at the k-point (¼, ¼, ¼). Values in r²SCAN, PBEsol and LDA are each relaxed again in that functional, on its own lattice, and HSE06's are single points on the r²SCAN+rVV10 structures. Energies, gaps and charges are taken on four k-points that include Γ, after a search for lower electronic states, which also tries spin in the main method, and in the others if the gap is narrow. A gap is between the last filled and the first empty level there, a defect's included. The smooth cutoff is centred at 570 eV, or 510 eV in HSE06. The cell's size and c/a are free, and it keeps its hexagonal shape. The cations are in one fixed quasi-random arrangement. Coordinations are Hoppe's effective ones, with their weighted bond lengths. The dopants' and vacancies' sites aren't searched again in the reversed state, so it can differ in energy.", "known_errors": ["The checks against measurements give mean differences, for r²SCAN+rVV10 unless another method is named. Our marks were set beforehand. A value's is in brackets, and changes between compositions or stresses have to be within 50% of their size, with 80% going the right way.", "The polarisation, against the remanent one of AlScN, AlBN, AlYN, AlGdN, GaScN and ZnMgO films: 7% off on 15 values (mark 10%); the changes are 37% off; 6 of 6 go the right way. This met our marks.", "The steepest slope of a uniform reversal's energy against its polarisation, in stress-free cells, against alloy films' coercive fields: 4.0 times as large on 9 values (mark 50%). This missed our marks. In clamped AlScN it's 6 times. Films switch by nuclei and moving walls.", "That slope's relative changes, against those of coercive fields: the changes are 39% off; 12 of 14 go the right way. This met our marks.", "Barriers have no measured values. Other dopants weren't checked, nor the effects of vacancies.", "VASP's r²SCAN+rVV10 differs by 1% on 6 barriers (of 228 meV per formula unit on average).", "In undoped crystals, on 24 barriers (of 409 meV per formula unit on average), the differences from the RPA are 3% for r²SCAN+rVV10, 4% for r²SCAN, 8% for PBEsol, 4% for LDA and 2% for HSE06.", "The free path is searched twice, the second time harder, and the lower sound one is kept. ", "Our DFT code warns that the Berry phases' mesh is coarse, but 2×2×4 k-points changed 7 polarisations by 0.2% at most.", "Another quasi-random arrangement of the dopants changed 12 uniform barriers by 4% on average, and 19 meV per formula unit at most."], "starting_state": {"r²SCAN+rVV10": {"a_A": 3.399, "c_A": 4.635, "c_over_a": 1.364, "mean_u": 0.4395, "least_and_most_buckling_of_a_column_A": [0.2, 0.43], "volume_per_cation_site_A3": 23.19, "by_element": {"Zn": {"coordination": 3.9, "bond_A": 1.979, "bader_charge_e": 1.28}, "Li": {"coordination": 3.6, "bond_A": 1.966, "bader_charge_e": 0.89}, "Sc": {"coordination": 4.4, "bond_A": 2.025, "bader_charge_e": 2.03}, "O": {"coordination": 4.0, "bond_A": 1.997, "bader_charge_e": -1.37}}}, "gap_eV": {"r²SCAN+rVV10": 1.95, "HSE06": 3.09}}, "uniform_reversal": {"by the layered hexagonal structure": {"motion": "Each buckled layer flattens, and buckles the other way.", "no_band_to_a_reversed_state": "In r²SCAN+rVV10 the reversed state flattened into the non-polar layered structure. It ended with a mean buckling of 0.06 Å the reversed way, 22 columns flat, and its atoms 0.12 Å rms sideways from their sites."}}, "run_times": ["one route's r²SCAN+rVV10 relaxations and elastic bands in our DFT code, with starts and steps from PET-MAD (96 atoms): 798 s on 8 vCPUs (Intel Xeon).", "r²SCAN+rVV10 single points in our DFT code, with a search for lower electronic states and Bader charges (96 atoms): 623 s on 8 vCPUs (Intel Xeon).", "the phases, bands and saddle relaxed again in r²SCAN, in our DFT code, with steps from PET-MAD (96 atoms): 129 s on 8 vCPUs (AMD EPYC).", "r²SCAN single points in our DFT code, with a search for lower electronic states (96 atoms): 271 s on 8 vCPUs (Intel Xeon).", "the phases, bands and saddle relaxed again in PBEsol, in our DFT code, with steps from PET-MAD (96 atoms): 293 s on 8 vCPUs (AMD EPYC).", "PBEsol single points in our DFT code, with a search for lower electronic states (96 atoms): 84 s on 8 vCPUs (AMD EPYC).", "the phases, bands and saddle relaxed again in LDA, in our DFT code, with steps from PET-MAD (96 atoms): 390 s on 8 vCPUs (Intel Xeon).", "LDA single points in our DFT code, with a search for lower electronic states (96 atoms): 71 s on 8 vCPUs (Intel Xeon).", "HSE06 single points in our DFT code, with a search for lower electronic states (96 atoms): 29 s on one H100."]}